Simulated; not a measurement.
{"formula": "GeP", "space_group": "Cmc2_1", "property": "refractive index and optical absorption", "method": {"name": "r²SCAN+rVV10 by independent particles, moved to HSE06's gap, without excitons, local fields, phonons or spin–orbit coupling", "program": "dft", "known_error": "In our tests on 54 crystals with direct gaps over 1.2 eV, it missed the refractive index measured below the gap by 3% on average, while Abbe numbers were about a quarter too high, and absorption near the edge was often only half the measured."}, "notes": ["Local fields would lower the index and the absorption most for light polarised perpendicular to its layers. In our tests on four layered semiconductors, that index less the one within the layers was 0.2 to 0.6 too high, so a large birefringence may be half the real one, and a small one many times too small or of the wrong sign.", "The onsets share the error of HSE06's gap. In our tests on 150 semiconductors to which it gave 1 to 4 eV, HSE06 missed the measured gap by 0.3 eV on average, and was up to about 1 eV too narrow in ionic ones."], "caution": "Some of these results are doubtful; see the notes after them.", "structure": {"cell": {"a": 3.617, "b": 21.302, "c": 13.703}, "sites": [["Ge", "4a", 0, 0.0598, 0], ["Ge", "4a", 0, 0.1712, 0.043], ["Ge", "4a", 0, 0.2016, 0.6181], ["Ge", "4a", 0, 0.2044, 0.4392], ["Ge", "4a", 0, 0.4325, 0.9241], ["Ge", "4a", 0, 0.4353, 0.1033], ["P", "4a", 0, 0.0002, 0.6464], ["P", "4a", 0, 0.1138, 0.3431], ["P", "4a", 0, 0.2311, 0.8967], ["P", "4a", 0, 0.3094, 0.6483], ["P", "4a", 0, 0.3447, 0.1993], ["P", "4a", 0, 0.4597, 0.3945]], "relaxed_in": "r²SCAN+rVV10", "starting_structure": "a guess, made by putting other elements into another crystal's structure, and relaxing or resizing it with learned potentials"}, "values": {"refractive_index_at_long_wavelengths": 3.22, "electronic_permittivity": 10.3, "refractive_index_at_589_nm": 3.7, "refractive_index_at_589_nm_by_polarisation": {"along a": 3.64, "along b": 3.75, "along c": 3.72}, "birefringence_at_long_wavelengths": 0.085, "birefringence_at_589_nm": 0.113, "abbe_number": null, "onset_of_direct_absorption_at_1_per_μm_eV": 2.07, "onset_above_band_gap_eV": 0.66, "onset_of_direct_absorption_at_10_per_μm_eV": 2.66, "direct_absorption_at_589_nm_per_μm": 1.2, "efficiency_of_an_ideal_solar_cell_0.5_μm_thick_by_direct_absorption_percent": 14.3}, "ground_state": {"method": "r²SCAN+rVV10", "program": "dft", "energy_above_hull_meV_per_atom": 0, "magnetic_order": "none"}, "notes_on_the_results": {"notes": ["Every transition is moved up by 0.41 eV, which makes the least direct gap 1.75 eV, as in HSE06. The band gap in HSE06 is 1.41 eV, and without phonons nothing is absorbed between the two.", "The transition across r²SCAN+rVV10's least direct gap, at Γ, is forbidden or nearly so: its Kane energy 2|p|²/m is under 0.01 eV. The first transition at that point whose mean Kane energy is 1 eV or more lies 0.80 eV higher.", "Direct absorption that is under 1 per μm, but can still matter in a thick piece, begins at the least direct gap of 1.75 eV.", "Some polarisation reaches 1 per μm at 1.92 eV, and at 2.28 eV all of them do, a spread of 0.36 eV. By axis, it is first reached at 2.28 eV along a, 2.11 eV along b and 1.92 eV along c.", "Up to 9 eV, the mean ε₂, smoothed by 0.1 eV, has a peak of 21 at 5.0 eV.", "Light of 589 nm lies above the direct gap, so the index there is the real part of a complex one, which we haven't tested and which can change fast with the wavelength. The mean index rises by 0.4588 from 656 to 486 nm, for an Abbe number of 5.9, which doesn't count, since the crystal absorbs at or near those wavelengths.", "Sunlight (AM1.5G) offers 32.4 mA/cm² above the band gap of 1.41 eV, of which a film 500 nm thick on a mirror, with no reflection at its front, absorbs 14.2 by direct transitions. With only the radiative loss of a perfect absorber with that gap, a film's efficiency would be 14.3%. With so indirect a gap a real film also absorbs with a phonon's help, as silicon does, and could be far more efficient.", "The remaining notes are on the crystal's structure and ground state.", "At its size, the gap in r²SCAN+rVV10 is typically 20 to 40% too narrow, by our tests, and can be under half the real one."]}, "run_times": {"this_property": ["HSE06 single point with band energies (24 atoms, 40 k-points, bands at 6 k-points): 1.8 min on 32 vCPUs (Intel Xeon).", "r²SCAN+rVV10 single point with independent-particle optics (24 atoms, 40 k-points, 20-point k-mesh for the optics, 213 bands, k·p interpolation between the k-points): 4.0 min on 4 vCPUs (Intel Xeon).", "r²SCAN+rVV10 single point with independent-particle optics (24 atoms, 40 k-points, 1 k-point for the optics, 35 empty bands): 39 s on 16 vCPUs (Intel Xeon).", "Together these used 85 vCPU-minutes."]}}